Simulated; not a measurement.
{"formula": "Ti2VMo5", "space_group": "I4/mmm", "property": "orbital make-up of the electronic states", "method": {"name": "r²SCAN, with Löwdin's projections of the states", "program": "our DFT code", "known_error": "In our tests on 61 crystals, our DFT code and VASP agreed within 0.05 eV on a centre and 1 point on a share nine times in ten, but another choice of orbitals often changes a share by 10 to 60% of itself, and typically moves a centre by 0.1 eV, or by 0.3 for an early metal's d and 0.7 for a metal's p."}, "notes": ["Our DFT code projects the states on free atoms' orbitals, made orthogonal by Löwdin's method, and our own script averages over energy, so counts and shares are approximate.", "A shell's centre is the mean energy of the middle 80% of its filled states, over all its element's atoms, and its marks are the means around their 10% and 90% points. Its count includes its share of the bonds, so a formally empty shell has one too.", "Energies are from the Fermi level, and states are counted down to −17 eV. A shell may have gaps between its marks, so its centre is a mean and needn't be a level. Weight in a distant band can pull a mark far out, and the centre too.", "Densities of states are of both spins, and are converged to about 5%, except beside narrow peaks and in dips. Those at the Fermi level are averaged over about 0.1 eV, so beside a steep edge they take in its tail.", "The rest of the states lies in shells that aren't named, such as most elements' outer s, or in no orbital, as between the atoms. Most metals' empty p shells aren't projected on, so their neighbours' counts and shares take in part of that weight."], "values": {"filled_shells": {"Ti 3d": {"electrons_per_atom": 2.9, "centre_eV": -1.51, "lower_mark_eV": -3.4, "upper_mark_eV": -0.2}, "V 3d": {"electrons_per_atom": 3.8, "centre_eV": -1.46, "lower_mark_eV": -3.3, "upper_mark_eV": -0.3}, "Mo 4d": {"electrons_per_atom": 5.3, "centre_eV": -2.07, "lower_mark_eV": -3.7, "upper_mark_eV": -0.5}}, "states_at_the_fermi_level_per_eV_per_atom": 1.09, "mean_states_per_eV_per_atom_in_ranges_from_the_fermi_level": {"−1.5 to 0 eV": 1.33, "−0.3 to 0 eV": 1.43, "0 to 0.3 eV": 0.77, "0 to 1.5 eV": 0.56}, "shares_at_the_fermi_level_percent": {"Mo 4d": 48, "Ti 3d": 25, "V 3d": 11, "the rest": 16}, "states_at_the_fermi_level_per_eV_per_atom_of_its_element": {"Ti 3d": 1.09, "V 3d": 0.99, "Mo 4d": 0.84}}, "structure": {"cell": {"a": 6.252, "c": 6.244}, "sites": [["Ti", "4c", 0, 0.5, 0], ["V", "2a", 0, 0, 0], ["Mo", "2b", 0, 0, 0.5], ["Mo", "8f", 0.25, 0.25, 0.25]], "relaxed_in": "r²SCAN", "starting_structure": "a calculated one from the Alexandria database"}, "ground_state": {"method": "r²SCAN", "program": "our DFT code", "energy_above_hull_meV_per_atom": 69, "magnetic_order": "none"}, "notes_on_the_results": {"notes": ["Within 1.5 eV of the Fermi level the density of states, per eV and atom and averaged over about 0.1 eV, is highest (1.50) at −0.25 eV. It stays above half of that from −2.38 to +0.18 eV, which reaches beyond those 1.5 eV. Within 1.5 eV of the Fermi level it is lowest (0.41) at +1.20 eV."]}, "run_times": {"this_property": ["Our DFT code, r²SCAN single point with density of states (8 atoms, 8×8×8 k-mesh, 15×15×15 k-mesh for the density of states): 14 s on 16 vCPUs (AMD EPYC)."]}}